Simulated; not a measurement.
{"material": "amorphous SiO₂/largely crystalline HfO₂ with an oxide layer of 75% V and 25% Sc", "family": "dipole layers between amorphous silica and largely crystalline hafnia", "design": {"dopant": "V", "codopant": "Sc", "share": 25}, "added_cations_1e14_per_cm2": {"Sc": 1.81, "V": 5.44}, "method": "Learned potentials made this structure. NEP89 quenched the two films, and PET-MAD relaxed them, and then, with every mass set to 25 u, melted the middle of the stack at 5000 K, held it at 3200 K for 4.5 ps, cooled it to 1400 K in 9 ps and then to 100 K, and relaxed it. r²SCAN at 500 eV (PAW, Γ point, dipole correction) then relaxed it for up to 12 steps, towards 0.12 eV/Å. Atoms tagged 0 stayed where the potentials put them, and those tagged 2 moved as one body. The undoped stacks' and crystalline oxides' values were calculated beforehand in the DFT code, with the same PAW files. A threshold shift is the vacuum step of a blank, which is the same stack with a layer of HfO₂, less this stack's.", "check_against_measurements": "This method missed its check: for six elements, differences between mean shifts were 0.32 V off, where 0.25 was allowed and predicting no change gives 0.44. That supports a large change's direction, and not its size. The other quantities are unchecked. Measured with Sc alone, in other stacks: −0.05 V for a whole film of its oxide, with fixed charge taken out (Adachi et al., ECS Transactions 11(4), 157, 2007). No measured shift was compared for V.", "limits": "There is no silicon channel, gate metal or fixed charge, and the layer was put at the interface by hand. The potentials have no explicit long-range electrostatics. PET-MAD's energies favour large dipoles more than r²SCAN's do, so it probably exaggerates differences between layers. The slab's free faces can set its gap. The melt's height is fixed by an assumed volume for each oxide, which the added thickness mostly repeats.", "note": "This is one small glass. Its step scatters from glass to glass by 0.6 to 1.2 V, depending on the layer, so only the mean of many is a prediction. A state's shares are as the DFT code divides it among the atoms, and another division would give other shares.", "zero_of_the_shifts": "The blank only adds HfO₂ to HfO₂, which should shift nothing, yet its vacuum step lies 0.26 ± 0.05 V from that of the stack with no layer, for an unknown cause. So the zero of these shifts is unsure by about that much, and those from the blank were mostly more negative than the measured ones. This layer's mean shift is negative from the blank and positive from the stack with no layer, so the calculation doesn't show which way it moves a threshold.", "threshold_shift_of_all_cells_V": {"mean": -0.127, "standard_error": 0.072, "cells": 121, "mean_from_the_stack_with_no_layer": 0.141}, "r2SCAN": {"vacuum_step_hafnia_less_silica_eV": -2.354, "slab_gap_eV": 0.98, "highest_filled_state_shares": {"O": 0.95, "Si": 0.05, "Hf": 0.0, "V": 0.0, "Sc": 0.0}, "lowest_empty_state_shares": {"O": 0.23, "Si": 0.0, "Hf": 0.03, "V": 0.74, "Sc": 0.0}, "threshold_shift_V": 1.3, "largest_force_left_eV_per_angstrom": 0.04, "dopants": {"Sc": {"effective_coordination_number": 4.74, "oxygen_bond_angstrom": 2.075, "share_of_its_oxygens_on_Si": 0.3, "share_of_its_oxygens_on_Hf": 0.6}, "V": {"effective_coordination_number": 4.02, "oxygen_bond_angstrom": 1.734, "share_of_its_oxygens_on_Si": 0.12, "share_of_its_oxygens_on_Hf": 0.71}}, "Si_O_Si_bridges": 45, "oxygens_on_one_Si": 6, "O_O_bonds": 0}, "structure_from_the_learned_potentials": {"cell_angstrom": [10.5, 10.5, 30.0], "elements": "O Si O O O Si Si Si Si O O Si O O Si O O Si O O O Si O O O O O Si Si Si O O O O O Si O Si O Si O O O Si Si O O O Si Si O O Si O Si O O O O O O Si O O Si O O O O O O Si Hf O O Hf O Hf O Hf O O Hf O Hf O O O O O Hf Hf Hf O O Hf O O O Hf O Hf O Hf O O O O Hf Hf Hf Hf O Hf O O O Hf O O O O O Hf O Hf O O O O Hf O O O O Hf O O O O O Hf O O O O V O V O Sc O O O V O O O O O O Sc O V O O O V V O", "tags": "00010110100001111010110111100011010001011100000110011110100001100101011122221121112222111111222122112222111122111222211221212211111221112122221111111111111111111111111111", "positions_angstrom": [[9.705, 2.914, 5.412], [5.353, 4.503, 6.822], [2.316, 9.972, 5.936], [6.121, 3.735, 10.745], [0.91, 6.389, 7.752], [8.718, 5.54, 13.402], [5.032, 0.449, 13.289], [0.956, 6.766, 6.153], [1.492, 7.203, 11.663], [6.154, 0.969, 8.018], [7.594, 1.298, 5.85], [10.492, 2.656, 8.562], [0.578, 3.699, 7.466], [8.2, 8.11, 10.414], [4.962, 2.731, 11.308], [1.658, 7.361, 10.071], [2.258, 10.139, 10.303], [9.18, 1.547, 6.188], [6.336, 10.036, 13.241], [6.654, 5.392, 6.443], [1.075, 3.407, 11.754], [2.351, 9.95, 11.926], [1.204, 1.643, 8.94], [1.05, 0.189, 12.576], [8.121, 6.927, 12.775], [5.352, 1.966, 12.67], [9.194, 4.466, 12.277], [7.882, 5.614, 7.449], [3.874, 9.891, 6.473], [2.011, 6.292, 8.938], [10.406, 7.36, 11.885], [6.0, 9.099, 9.242], [5.508, 2.968, 6.306], [2.095, 5.771, 12.123], [10.183, 0.298, 5.839], [0.75, 9.684, 6.402], [4.953, 0.424, 5.77], [6.97, 7.807, 9.367], [9.308, 1.839, 7.787], [2.247, 4.399, 11.254], [10.198, 10.444, 10.392], [3.633, 3.622, 11.49], [0.666, 5.363, 5.33], [6.073, 1.426, 6.452], [3.725, 6.947, 6.635], [9.153, 5.271, 6.604], [5.13, 4.514, 8.444], [2.124, 4.84, 9.678], [9.978, 3.27, 11.49], [10.303, 4.247, 6.145], [4.221, 5.457, 6.178], [9.854, 3.36, 9.873], [0.98, 0.07, 9.391], [9.03, 9.509, 12.485], [6.308, 4.82, 9.537], [3.804, 10.355, 8.037], [9.451, 1.823, 11.985], [2.442, 7.147, 5.699], [4.506, 8.368, 6.398], [0.769, 9.697, 8.035], [0.193, 8.203, 5.936], [8.916, 7.984, 11.816], [9.44, 0.686, 14.295], [7.91, 7.113, 8.099], [4.909, 0.551, 8.987], [2.294, 8.391, 12.374], [7.689, 4.542, 8.67], [4.646, 1.539, 10.174], [3.37, 6.848, 8.232], [3.775, 10.496, 12.366], [6.236, 6.395, 9.946], [10.023, 0.296, 12.018], [0.923, 6.552, 24.232], [0.915, 2.55, 22.664], [0.923, 5.075, 22.848], [4.421, 1.298, 24.244], [10.224, 6.255, 20.286], [10.364, 1.406, 15.857], [2.673, 5.401, 24.664], [1.114, 2.715, 20.524], [6.137, 6.87, 15.323], [8.883, 8.283, 15.472], [6.171, 3.961, 23.138], [6.173, 0.15, 24.67], [0.92, 1.295, 24.243], [7.919, 10.328, 22.849], [6.075, 8.84, 20.878], [2.706, 3.862, 21.062], [2.545, 6.932, 19.488], [8.359, 5.61, 16.757], [6.024, 9.919, 18.805], [2.264, 3.599, 17.508], [7.922, 6.551, 24.234], [4.418, 7.799, 22.656], [0.921, 10.33, 22.842], [9.52, 5.24, 18.746], [2.67, 2.592, 24.618], [7.916, 2.551, 22.658], [0.892, 3.071, 16.261], [9.676, 10.138, 19.094], [6.174, 7.841, 24.612], [7.921, 1.3, 24.242], [4.422, 10.326, 22.855], [2.671, 3.959, 23.142], [9.706, 8.904, 20.936], [2.629, 1.277, 21.177], [0.627, 3.959, 18.884], [7.952, 3.673, 19.065], [6.171, 9.213, 23.14], [9.67, 9.216, 23.128], [2.481, 0.106, 19.534], [2.085, 7.277, 17.454], [3.182, 10.309, 17.571], [4.422, 6.546, 24.239], [2.665, 7.844, 24.609], [9.664, 2.595, 24.62], [7.917, 7.801, 22.649], [0.954, 7.732, 20.546], [4.822, 8.269, 18.653], [9.672, 5.406, 24.662], [4.421, 5.075, 22.849], [6.26, 3.34, 20.912], [9.672, 7.846, 24.599], [4.344, 7.624, 20.488], [4.418, 2.547, 22.659], [2.67, 9.212, 23.134], [2.573, 5.491, 17.075], [9.6, 3.466, 21.018], [1.018, 7.859, 15.672], [5.349, 5.988, 20.507], [4.186, 2.483, 20.464], [9.673, 0.151, 24.66], [6.172, 5.4, 24.662], [0.968, 8.988, 18.899], [6.161, 9.158, 16.777], [6.113, 4.842, 19.129], [2.667, 0.149, 24.663], [7.807, 6.165, 19.445], [7.921, 5.078, 22.847], [0.924, 7.8, 22.645], [6.168, 2.592, 24.613], [9.67, 3.963, 23.143], [2.708, 9.011, 20.986], [4.518, 3.71, 18.873], [5.801, 6.074, 17.529], [3.508, 2.316, 16.445], [3.25, 0.704, 16.072], [6.286, 3.799, 16.471], [10.025, 7.124, 15.773], [6.954, 1.144, 15.31], [7.901, 9.976, 14.434], [6.605, 1.204, 17.941], [9.864, 0.128, 17.246], [2.497, 2.152, 18.968], [6.924, 5.351, 15.938], [3.727, 7.855, 16.307], [7.889, 9.162, 19.022], [0.485, 0.884, 19.895], [8.263, 1.188, 20.143], [9.928, 5.938, 14.448], [4.63, 0.569, 19.764], [7.902, 7.786, 20.543], [1.708, 0.575, 15.43], [5.344, 7.668, 16.714], [4.418, 0.375, 14.809], [8.733, 2.527, 16.63], [0.008, 6.612, 17.532], [8.023, 2.742, 20.597], [7.105, 2.146, 16.6], [7.526, 4.9, 14.325]]}, "structure_after_r2SCAN": {"cell_angstrom": [10.5, 10.5, 30.0], "elements": "O Si O O O Si Si Si Si O O Si O O Si O O Si O O O Si O O O O O Si Si Si O O O O O Si O Si O Si O O O Si Si O O O Si Si O O Si O Si O O O O O O Si O O Si O O O O O O Si Hf O O Hf O Hf O Hf O O Hf O Hf O O O O O Hf Hf Hf O O Hf O O O Hf O Hf O Hf O O O O Hf Hf Hf Hf O Hf O O O Hf O O O O O Hf O Hf O O O O Hf O O O O Hf O O O O O Hf O O O O V O V O Sc O O O V O O O O O O Sc O V O O O V V O", "tags": "00010110100001111010110111100011010001011100000110011110100001100101011122221121112222111111222122112222111122111222211221212211111221112122221111111111111111111111111111", "positions_angstrom": [[9.705, 2.914, 5.412], [5.353, 4.503, 6.822], [2.316, 9.972, 5.936], [6.122, 3.796, 10.747], [0.91, 6.389, 7.752], [8.748, 5.641, 13.267], [5.129, 0.464, 13.16], [0.956, 6.766, 6.153], [1.495, 7.249, 11.632], [6.154, 0.969, 8.018], [7.594, 1.298, 5.85], [10.492, 2.656, 8.562], [0.578, 3.699, 7.466], [8.195, 8.218, 10.356], [4.969, 2.775, 11.258], [1.671, 7.388, 10.047], [2.31, 10.153, 10.26], [9.18, 1.547, 6.188], [6.427, 10.039, 13.149], [6.654, 5.392, 6.443], [1.078, 3.476, 11.781], [2.403, 9.993, 11.877], [1.204, 1.643, 8.94], [1.193, 0.332, 12.562], [8.109, 7.011, 12.681], [5.418, 1.98, 12.59], [9.194, 4.552, 12.17], [7.882, 5.614, 7.449], [3.874, 9.891, 6.473], [2.011, 6.292, 8.938], [10.398, 7.37, 11.815], [5.968, 9.133, 9.243], [5.508, 2.968, 6.306], [2.117, 5.83, 12.121], [10.183, 0.298, 5.839], [0.75, 9.684, 6.402], [4.953, 0.424, 5.77], [6.961, 7.846, 9.337], [9.308, 1.839, 7.787], [2.265, 4.444, 11.273], [10.272, 10.453, 10.5], [3.64, 3.648, 11.526], [0.666, 5.363, 5.33], [6.073, 1.426, 6.452], [3.725, 6.947, 6.635], [9.153, 5.271, 6.604], [5.13, 4.514, 8.444], [2.138, 4.854, 9.694], [9.999, 3.337, 11.431], [10.303, 4.247, 6.145], [4.221, 5.457, 6.178], [9.89, 3.45, 9.828], [0.974, 0.069, 9.408], [9.082, 9.529, 12.49], [6.31, 4.855, 9.52], [3.804, 10.355, 8.037], [9.468, 1.905, 11.901], [2.442, 7.147, 5.699], [4.506, 8.368, 6.398], [0.769, 9.697, 8.035], [0.193, 8.203, 5.936], [8.938, 8.063, 11.736], [9.646, 0.727, 14.003], [7.91, 7.113, 8.099], [4.909, 0.551, 8.987], [2.253, 8.452, 12.361], [7.689, 4.542, 8.67], [4.637, 1.593, 10.133], [3.37, 6.848, 8.232], [3.876, 10.445, 12.293], [6.246, 6.431, 9.93], [10.088, 0.399, 12.177], [1.064, 6.78, 23.985], [1.056, 2.778, 22.417], [1.064, 5.304, 22.601], [4.562, 1.526, 23.997], [10.396, 6.466, 20.056], [10.533, 1.593, 15.57], [2.814, 5.63, 24.417], [1.254, 2.935, 20.278], [6.306, 7.1, 15.142], [8.988, 8.415, 15.37], [6.312, 4.19, 22.891], [6.314, 0.378, 24.424], [1.06, 1.523, 23.997], [8.06, 10.557, 22.603], [6.229, 9.076, 20.648], [2.835, 4.083, 20.82], [2.707, 7.186, 19.23], [8.483, 5.82, 16.584], [6.187, 10.158, 18.557], [2.421, 3.784, 17.26], [8.062, 6.779, 23.988], [4.559, 8.027, 22.41], [1.062, 10.558, 22.596], [9.67, 5.429, 18.544], [2.811, 2.82, 24.372], [8.057, 2.78, 22.412], [1.084, 3.225, 15.995], [9.822, 10.362, 18.847], [6.315, 8.069, 24.365], [8.061, 1.528, 23.996], [4.563, 10.554, 22.608], [2.812, 4.188, 22.896], [9.849, 9.13, 20.693], [2.77, 1.5, 20.947], [0.779, 4.147, 18.627], [8.106, 3.843, 18.807], [6.312, 9.441, 22.893], [9.811, 9.444, 22.882], [2.618, 0.322, 19.322], [2.233, 7.453, 17.188], [3.421, 10.507, 17.424], [4.563, 6.774, 23.992], [2.806, 8.072, 24.362], [9.804, 2.824, 24.373], [8.058, 8.029, 22.402], [1.095, 7.96, 20.297], [5.051, 8.467, 18.415], [9.813, 5.635, 24.415], [4.561, 5.303, 22.602], [6.415, 3.56, 20.667], [9.812, 8.075, 24.352], [4.507, 7.841, 20.242], [4.559, 2.776, 22.412], [2.811, 9.44, 22.888], [2.735, 5.681, 16.82], [9.736, 3.709, 20.764], [1.132, 7.977, 15.43], [5.507, 6.216, 20.253], [4.331, 2.699, 20.229], [9.813, 0.38, 24.413], [6.312, 5.628, 24.416], [1.091, 9.212, 18.646], [6.321, 9.418, 16.523], [6.262, 5.037, 18.876], [2.808, 0.378, 24.416], [7.964, 6.35, 19.231], [8.062, 5.307, 22.6], [1.064, 8.029, 22.399], [6.309, 2.821, 24.366], [9.81, 4.192, 22.896], [2.852, 9.233, 20.747], [4.64, 3.948, 18.66], [5.916, 6.301, 17.313], [3.689, 2.504, 16.214], [3.419, 0.878, 15.913], [6.431, 3.997, 16.414], [10.135, 7.245, 15.592], [7.127, 1.376, 15.03], [7.977, 10.054, 14.317], [6.862, 1.401, 17.679], [9.995, 0.396, 17.004], [2.652, 2.357, 18.74], [7.03, 5.556, 15.796], [3.876, 8.092, 16.083], [8.043, 9.372, 18.772], [0.628, 1.102, 19.652], [8.407, 1.396, 19.935], [9.972, 6.037, 14.307], [4.816, 0.811, 19.54], [8.04, 8.004, 20.301], [1.869, 0.703, 15.306], [5.494, 7.919, 16.494], [4.575, 0.448, 14.707], [8.923, 2.76, 16.3], [0.166, 6.771, 17.33], [8.165, 2.962, 20.354], [7.297, 2.367, 16.335], [7.57, 5.0, 14.217]]}, "run_times": ["melt and quench of 2 cells with the learned potential PET-MAD, 64 runs (170 atoms): 3,135 to 6,532 s each on 4 vCPUs (AMD EPYC).", "r²SCAN relaxation, 127 runs (170 atoms): 95 to 1,466 s each on 16 vCPUs (AMD EPYC, Intel Xeon).", "HSE06 single point, 4 runs (170 atoms): 606 to 835 s each on 16 vCPUs (AMD EPYC)."]}